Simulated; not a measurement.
{"formula": "Sc8CN3S4", "space_group": "R-3m", "property": "plasma frequency and Fermi velocity", "method": {"name": "r²SCAN", "program": "The DFT code and BoltzTraP2 26.3.1", "known_error": "In our tests on 28 metals, its plasma frequencies missed the measured ones by 13% in the median and were mostly too high, most of all in the magnets Fe and FeSn, at 1.7 and 2.6 times the measured."}, "notes": ["BoltzTraP2 interpolated the bands from 288 irreducible k-points. The sums over the Fermi surface are at 300 K, without spin–orbit coupling. The plasma frequency is Drude's, unscreened. All electrons are taken to have one mean free path λ, which isn't calculated. Correlations that make electrons heavier are left out."], "values": {"plasma_frequency_eV": 4.21, "rms_fermi_velocity_1e5_m_per_s": 5.65, "resistivity_times_mean_free_path_1e-16_ohm_m2": 16.2, "lowest_plasma_frequency_eV": 3.27, "highest_plasma_frequency_eV": 4.61, "resistivity_times_mean_free_path_along_best_axis_1e-16_ohm_m2": 13.6, "resistivity_times_mean_free_path_along_worst_axis_1e-16_ohm_m2": 25.7}, "structure": {"cell": {"a": 6.784, "c": 17.491}, "sites": [["Sc", "6c", 0, 0, 0.2653], ["Sc", "18h", 0.1663, 0.8337, 0.0687], ["C", "3a", 0, 0, 0], ["N", "9e", 0.5, 0, 0], ["S", "3b", 0, 0, 0.5], ["S", "9d", 0.5, 0, 0.5]], "relaxed_in": "r²SCAN", "starting_structure": "a calculated one from the Alexandria database"}, "ground_state": {"method": "r²SCAN", "program": "dft", "energy_above_hull_meV_per_atom": 36, "magnetic_order": "none"}, "notes_on_the_results": {"notes": ["The plasma frequency is 4.61 eV in the ab plane and 3.27 along c, with a root mean square of 4.21. On their own k-mesh, these sums have 0.31 states per eV and atom at the Fermi level.", "The resistivity times λ is 13.6 × 10⁻¹⁶ Ω m² in the ab plane and 25.7 along c, with a harmonic mean of 16.2."]}, "run_times": {"this_property": ["r²SCAN single point with band energies, 5 runs (16 atoms, 6×6×6 k-mesh): from 9 s (bands at 44 k-points) to 30 s (bands at 320 k-points) on 16 vCPUs (AMD EPYC), summing to 94 s.", "BoltzTraP2, band interpolation and Boltzmann transport, 3 runs (16 atoms, 4 bands): from 4 s (44 irreducible k-points) to 4 s (288 irreducible k-points) on 4 vCPUs (AMD EPYC), summing to 12 s.", "Together these used 26 vCPU-minutes."]}}